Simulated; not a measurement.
{"material": "amorphous SiO₂/largely crystalline HfO₂ with an oxide layer of 50% Cs and 50% Sc", "family": "dipole layers between amorphous silica and largely crystalline hafnia", "design": {"dopant": "Cs", "codopant": "Sc", "share": 50}, "added_cations_1e14_per_cm2": {"Cs": 3.63, "Sc": 3.63}, "method": "Learned potentials made this structure. NEP89 quenched the two films, and PET-MAD relaxed them, and then, with every mass set to 25 u, melted the middle of the stack at 5000 K, held it at 3200 K for 4.5 ps, cooled it to 1400 K in 9 ps and then to 100 K, and relaxed it. r²SCAN at 500 eV (PAW, Γ point, dipole correction) then relaxed it for up to 12 steps, towards 0.12 eV/Å. Atoms tagged 0 stayed where the potentials put them, and those tagged 2 moved as one body. The undoped stacks' and crystalline oxides' values were calculated beforehand in the DFT code, with the same PAW files. A threshold shift is the vacuum step of a blank, which is the same stack with a layer of HfO₂, less this stack's.", "check_against_measurements": "This method missed its check: for six elements, differences between mean shifts were 0.32 V off, where 0.25 was allowed and predicting no change gives 0.44. That supports a large change's direction, and not its size. The other quantities are unchecked. No measured shift was compared for Cs. Measured with Sc alone, in other stacks: −0.05 V for a whole film of its oxide, with fixed charge taken out (Adachi et al., ECS Transactions 11(4), 157, 2007).", "limits": "There is no silicon channel, gate metal or fixed charge, and the layer was put at the interface by hand. The potentials have no explicit long-range electrostatics. PET-MAD's energies favour large dipoles more than r²SCAN's do, so it probably exaggerates differences between layers. The slab's free faces can set its gap. The melt's height is fixed by an assumed volume for each oxide, which the added thickness mostly repeats.", "note": "This is one small glass. Its step scatters from glass to glass by 0.6 to 1.2 V, depending on the layer, so only the mean of many is a prediction. A state's shares are as the DFT code divides it among the atoms, and another division would give other shares.", "zero_of_the_shifts": "The blank only adds HfO₂ to HfO₂, which should shift nothing, yet its vacuum step lies 0.26 ± 0.05 V from that of the stack with no layer, for an unknown cause. So the zero of these shifts is unsure by about that much, and those from the blank were mostly more negative than the measured ones.", "threshold_shift_of_all_cells_V": {"mean": -1.004, "standard_error": 0.094, "cells": 127, "mean_from_the_stack_with_no_layer": -0.738}, "r2SCAN": {"vacuum_step_hafnia_less_silica_eV": -1.003, "slab_gap_eV": 4.281, "highest_filled_state_shares": {"O": 0.95, "Si": 0.02, "Hf": 0.0, "Sc": 0.01, "Cs": 0.01}, "lowest_empty_state_shares": {"O": 0.4, "Si": 0.01, "Hf": 0.58, "Sc": 0.01, "Cs": 0.01}, "threshold_shift_V": -0.586, "largest_force_left_eV_per_angstrom": 0.101, "dopants": {"Cs": {"effective_coordination_number": 5.34, "oxygen_bond_angstrom": 3.136, "share_of_its_oxygens_on_Si": 0.57, "share_of_its_oxygens_on_Hf": 0.52}, "Sc": {"effective_coordination_number": 4.02, "oxygen_bond_angstrom": 1.997, "share_of_its_oxygens_on_Si": 0.65, "share_of_its_oxygens_on_Hf": 0.35}}, "Si_O_Si_bridges": 42, "oxygens_on_one_Si": 12, "O_O_bonds": 0}, "structure_from_the_learned_potentials": {"cell_angstrom": [10.5, 10.5, 30.0], "elements": "O Si O O Si O O O O O O O Si Si O O Si Si O O Si O O O O O O Si Si O Si Si O Si Si Si O Si O O O Si Si O O O O O Si Si O O Si Si O O O O O O Si O O O O Si O O O O Si O O O O Hf O O Hf O O O O O O O Hf O O O O O O Hf O O O O Hf O O O Hf Hf O O Hf Hf O O O O O O O O Hf O Hf O Hf Hf O Hf O Hf O Hf O Hf Hf O Hf O O Hf O Hf Hf O O Hf O Hf Sc Cs Sc O O O O Cs Cs Cs O O O Sc O Sc", "tags": "1110101000100111000001001001111110110001010111110001001000010100101100101222221122111122212121221122121111222111111212221222212121112121222112111111111111111111", "positions_angstrom": [[2.264, 5.545, 10.351], [1.997, 6.804, 11.339], [10.485, 1.604, 10.733], [10.174, 3.996, 5.41], [7.892, 2.663, 13.516], [6.128, 1.006, 5.887], [5.633, 1.274, 10.412], [4.032, 7.667, 8.511], [0.287, 7.834, 7.725], [8.171, 8.088, 8.075], [7.849, 1.934, 14.976], [9.475, 1.37, 5.801], [5.433, 10.312, 6.782], [3.116, 4.237, 9.721], [9.81, 8.195, 9.971], [0.398, 7.112, 12.001], [9.619, 8.668, 8.475], [2.504, 10.096, 7.043], [2.319, 4.42, 5.788], [2.261, 8.677, 6.241], [0.765, 8.012, 6.181], [6.88, 7.172, 10.089], [1.303, 0.606, 6.67], [10.314, 9.224, 5.57], [8.321, 7.577, 12.194], [5.412, 8.695, 6.464], [7.575, 3.194, 5.711], [0.896, 6.266, 16.302], [5.222, 10.456, 11.373], [2.996, 6.791, 12.595], [6.748, 7.725, 11.594], [9.107, 0.865, 11.16], [10.148, 4.138, 10.023], [4.936, 7.294, 7.207], [4.409, 6.085, 13.166], [0.653, 3.087, 10.795], [6.409, 2.52, 8.014], [6.594, 1.3, 9.075], [6.242, 6.45, 7.654], [4.475, 3.96, 10.479], [8.523, 5.543, 8.633], [9.675, 8.242, 11.546], [10.264, 0.127, 6.454], [8.059, 0.986, 9.861], [2.051, 3.005, 9.976], [9.601, 9.861, 11.778], [5.664, 6.769, 12.282], [6.422, 9.347, 11.778], [9.132, 2.937, 6.118], [0.816, 5.0, 6.042], [6.099, 10.469, 8.265], [2.161, 8.105, 10.43], [6.217, 2.586, 6.389], [9.75, 4.507, 8.507], [2.328, 6.946, 16.047], [9.269, 3.171, 7.722], [0.504, 5.069, 7.64], [4.152, 6.164, 6.33], [0.719, 6.55, 5.477], [4.32, 9.463, 10.485], [3.755, 4.588, 6.561], [4.788, 6.626, 14.618], [2.544, 9.824, 8.635], [3.454, 4.271, 8.125], [0.848, 3.686, 12.28], [7.463, 6.754, 8.647], [4.146, 4.502, 13.158], [8.524, 1.567, 12.468], [3.888, 0.28, 6.641], [4.923, 3.544, 6.062], [3.309, 8.73, 9.504], [9.679, 10.195, 7.917], [1.304, 7.6, 20.321], [2.721, 2.493, 22.57], [10.495, 2.485, 22.765], [4.125, 7.734, 23.06], [2.753, 0.736, 24.521], [8.005, 0.737, 24.522], [10.402, 4.073, 18.573], [1.183, 9.537, 18.714], [10.489, 5.981, 22.769], [7.999, 4.236, 24.536], [9.231, 0.708, 20.92], [3.903, 0.75, 20.909], [1.24, 2.375, 18.651], [0.307, 5.724, 14.874], [9.372, 4.232, 23.061], [2.749, 4.233, 24.531], [0.314, 0.73, 24.58], [10.405, 7.375, 16.962], [2.712, 5.979, 22.573], [5.046, 4.624, 17.102], [7.962, 5.979, 22.575], [8.02, 5.82, 20.413], [7.972, 2.495, 22.575], [10.496, 9.48, 22.762], [5.236, 7.781, 17.144], [3.669, 6.107, 18.845], [1.463, 2.484, 24.153], [8.002, 7.732, 24.526], [3.889, 4.302, 20.887], [5.56, 7.739, 24.59], [4.986, 7.85, 19.061], [7.934, 2.459, 20.533], [9.423, 5.884, 19.019], [9.119, 4.161, 20.984], [4.125, 4.236, 23.06], [6.714, 2.487, 24.157], [5.241, 9.484, 22.769], [4.144, 2.512, 18.984], [1.415, 0.773, 20.598], [6.625, 1.35, 17.86], [3.859, 7.801, 20.903], [1.375, 4.364, 20.207], [9.911, 0.84, 17.008], [0.31, 7.733, 24.585], [5.027, 4.453, 19.031], [5.565, 0.736, 24.583], [9.377, 7.73, 23.058], [5.558, 4.236, 24.589], [5.254, 0.697, 19.235], [4.131, 0.738, 23.057], [2.75, 7.732, 24.528], [6.709, 5.985, 24.161], [5.246, 2.488, 22.768], [0.014, 0.669, 18.993], [5.238, 5.987, 22.774], [2.467, 9.519, 20.35], [2.719, 9.483, 22.572], [2.489, 6.001, 20.503], [7.942, 9.617, 20.491], [8.743, 4.042, 13.561], [1.462, 9.48, 24.153], [6.267, 6.345, 19.574], [7.971, 9.483, 22.573], [2.53, 2.511, 20.319], [0.308, 4.231, 24.587], [9.382, 0.732, 23.055], [6.712, 9.484, 24.155], [6.326, 9.277, 19.425], [6.794, 3.94, 19.862], [1.458, 5.98, 24.157], [8.787, 7.726, 20.861], [8.351, 2.012, 16.913], [4.15, 6.341, 16.443], [5.842, 9.893, 15.079], [10.319, 7.901, 18.887], [4.557, 0.752, 12.58], [1.135, 5.005, 17.326], [3.872, 9.673, 18.866], [9.145, 3.804, 16.984], [0.945, 9.545, 15.306], [7.704, 6.01, 15.851], [2.7, 3.066, 15.717], [6.447, 3.013, 12.974], [9.12, 9.538, 18.92], [9.135, 2.338, 18.977], [4.784, 2.897, 12.109], [6.654, 0.908, 20.667], [10.282, 5.079, 13.152]]}, "structure_after_r2SCAN": {"cell_angstrom": [10.5, 10.5, 30.0], "elements": "O Si O O Si O O O O O O O Si Si O O Si Si O O Si O O O O O O Si Si O Si Si O Si Si Si O Si O O O Si Si O O O O O Si Si O O Si Si O O O O O O Si O O O O Si O O O O Si O O O O Hf O O Hf O O O O O O O Hf O O O O O O Hf O O O O Hf O O O Hf Hf O O Hf Hf O O O O O O O O Hf O Hf O Hf Hf O Hf O Hf O Hf O Hf Hf O Hf O O Hf O Hf Hf O O Hf O Hf Sc Cs Sc O O O O Cs Cs Cs O O O Sc O Sc", "tags": "1110101000100111000001001001111110110001010111110001001000010100101100101222221122111122212121221122121111222111111212221222212121112121222112111111111111111111", "positions_angstrom": [[2.152, 5.571, 10.225], [1.96, 6.791, 11.267], [10.468, 1.645, 10.817], [10.174, 3.996, 5.41], [7.84, 2.814, 13.369], [6.128, 1.006, 5.887], [5.576, 1.274, 10.358], [4.032, 7.667, 8.511], [0.287, 7.834, 7.725], [8.171, 8.088, 8.075], [7.494, 2.305, 14.879], [9.475, 1.37, 5.801], [5.433, 10.312, 6.782], [3.044, 4.26, 9.697], [9.794, 8.234, 9.976], [0.38, 7.113, 11.942], [9.619, 8.668, 8.475], [2.504, 10.096, 7.043], [2.319, 4.42, 5.788], [2.261, 8.677, 6.241], [0.765, 8.012, 6.181], [6.872, 7.17, 10.089], [1.303, 0.606, 6.67], [10.314, 9.224, 5.57], [8.31, 7.602, 12.188], [5.412, 8.695, 6.464], [7.575, 3.194, 5.711], [0.643, 6.747, 16.168], [5.208, 10.486, 11.361], [2.973, 6.686, 12.496], [6.74, 7.747, 11.587], [9.094, 0.895, 11.23], [10.121, 4.143, 10.028], [4.936, 7.294, 7.207], [4.393, 6.132, 13.173], [0.638, 3.127, 10.827], [6.409, 2.52, 8.014], [6.594, 1.3, 9.075], [6.242, 6.45, 7.654], [4.373, 4.06, 10.521], [8.523, 5.543, 8.633], [9.666, 8.265, 11.547], [10.264, 0.127, 6.454], [8.038, 1.011, 9.928], [2.009, 3.012, 9.962], [9.598, 9.876, 11.802], [5.675, 6.8, 12.316], [6.422, 9.374, 11.742], [9.132, 2.937, 6.118], [0.816, 5.0, 6.042], [6.099, 10.469, 8.265], [2.147, 8.12, 10.416], [6.217, 2.586, 6.389], [9.75, 4.507, 8.507], [2.06, 7.449, 15.891], [9.269, 3.171, 7.722], [0.504, 5.069, 7.64], [4.152, 6.164, 6.33], [0.719, 6.55, 5.477], [4.287, 9.468, 10.52], [3.755, 4.588, 6.561], [4.6, 6.826, 14.588], [2.544, 9.824, 8.635], [3.454, 4.271, 8.125], [0.875, 3.785, 12.281], [7.463, 6.754, 8.647], [4.28, 4.531, 13.273], [8.572, 1.536, 12.61], [3.888, 0.28, 6.641], [4.923, 3.544, 6.062], [3.309, 8.735, 9.506], [9.679, 10.195, 7.917], [1.001, 8.107, 20.187], [2.398, 3.017, 22.475], [10.172, 3.009, 22.669], [3.802, 8.259, 22.965], [2.43, 1.26, 24.426], [7.682, 1.261, 24.426], [10.116, 4.585, 18.442], [0.89, 10.054, 18.597], [10.166, 6.506, 22.674], [7.676, 4.76, 24.44], [8.934, 1.229, 20.82], [3.6, 1.263, 20.815], [0.954, 2.891, 18.546], [0.063, 6.118, 14.779], [9.049, 4.756, 22.965], [2.426, 4.758, 24.435], [-0.008, 1.254, 24.484], [10.138, 7.866, 16.802], [2.39, 6.503, 22.478], [4.768, 5.086, 17.063], [7.64, 6.503, 22.479], [7.739, 6.341, 20.308], [7.649, 3.019, 22.479], [10.173, 10.004, 22.666], [4.935, 8.258, 17.054], [3.376, 6.617, 18.744], [1.14, 3.008, 24.057], [7.679, 8.257, 24.43], [3.587, 4.825, 20.799], [5.238, 8.263, 24.495], [4.688, 8.359, 18.968], [7.655, 2.98, 20.436], [9.13, 6.395, 18.899], [8.823, 4.682, 20.89], [3.802, 4.76, 22.964], [6.391, 3.012, 24.062], [4.919, 10.008, 22.673], [3.852, 3.027, 18.91], [1.116, 1.285, 20.489], [6.311, 1.845, 17.76], [3.544, 8.32, 20.803], [1.078, 4.878, 20.106], [9.605, 1.328, 16.902], [-0.012, 8.257, 24.49], [4.755, 4.976, 18.982], [5.242, 1.26, 24.487], [9.054, 8.255, 22.962], [5.235, 4.76, 24.493], [4.965, 1.201, 19.153], [3.808, 1.262, 22.961], [2.427, 8.256, 24.432], [6.386, 6.509, 24.065], [4.923, 3.012, 22.672], [-0.284, 1.179, 18.893], [4.916, 6.511, 22.678], [2.166, 10.029, 20.243], [2.397, 10.007, 22.476], [2.185, 6.517, 20.403], [7.652, 10.133, 20.39], [8.746, 4.147, 13.455], [1.139, 10.004, 24.057], [5.959, 6.858, 19.516], [7.649, 10.007, 22.477], [2.232, 3.026, 20.222], [-0.015, 4.755, 24.491], [9.059, 1.256, 22.959], [6.389, 10.008, 24.059], [6.027, 9.783, 19.349], [6.542, 4.46, 19.733], [1.135, 6.504, 24.061], [8.488, 8.244, 20.765], [8.046, 2.491, 16.812], [3.85, 6.788, 16.392], [5.938, 10.086, 15.016], [10.03, 8.406, 18.738], [4.588, 0.807, 12.581], [0.887, 5.518, 17.234], [3.573, 10.185, 18.766], [8.874, 4.274, 16.854], [0.744, 10.11, 15.2], [7.462, 6.372, 15.623], [2.665, 3.311, 15.916], [6.596, 3.15, 12.443], [8.825, 10.042, 18.817], [8.842, 2.844, 18.865], [4.77, 2.966, 12.086], [6.364, 1.44, 20.564], [10.266, 5.209, 13.116]]}, "run_times": ["melt and quench of 2 cells with the learned potential PET-MAD, 64 runs (160 atoms): 2,066 to 4,854 s each on 4 vCPUs (AMD EPYC, Intel Xeon).", "r²SCAN relaxation, 127 runs (160 atoms): 124 to 1,353 s each on 16 vCPUs (AMD EPYC, Intel Xeon).", "HSE06 single point, 4 runs (160 atoms): 469 to 1,361 s each on 16 vCPUs (AMD EPYC, Intel Xeon)."]}